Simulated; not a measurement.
{"formula": "Sc3MnC4", "space_group": "Immm", "property": "magnetocrystalline anisotropy and orbital moments", "method": {"name": "r²SCAN with spin–orbit coupling, in the projected form, by second variation, summed by tetrahedra", "program": "dft", "known_error": "On 20 ferromagnetic metals in our tests, given their measured structures and orders, it had the measured easy direction for 16 and the anisotropy constant within a factor of two for 10, but another order can reverse its sign. r²SCAN has no unique form for spins that can tilt. On 60 random magnets with small cells, in the DFT code but with smearing, older PAW data and coarser k-meshes, the spin–orbit part in its multicollinear form, which we trust less, differed from the projected form's by a median of 21%, and had the other sign for 6. In the projected form, second variation came within 10% of self-consistent runs for 56 of the 58 of those that had both."}, "notes": ["The anisotropy is for 0 K, and includes the dipolar energy. We haven't tested the orbital moments against measurements.", "The remaining notes are on the crystal's structure and ground state.", "r²SCAN can give a metal moments that are too large, or that the real one lacks, and can choose the wrong order."], "structure": {"cell": {"a": 3.437, "b": 4.413, "c": 12.042}, "sites": [["Sc", "2a", 0, 0, 0], ["Sc", "4j", 0.5, 0, 0.3096], ["Mn", "2c", 0.5, 0.5, 0], ["C", "8l", 0, 0.3346, 0.3749]], "relaxed_in": "r²SCAN", "starting_structure": "a calculated one, made by putting other elements into a structure from the Materials Project or the Crystallography Open Database and relaxing it with the learned potential PET-OMat"}, "values": {"anisotropy_constant_MJ_per_m3": 0.062, "anisotropy_energy_meV_per_magnetic_atom": 0.035, "easy_axis": "a", "hard_axis": "[0 1 −0.01]", "direction_is_clear_of_the_k_point_error": true, "orbital_moments_μB": {"spins along a": {"Mn": 0.0}, "spins along [0 0.04 1]": {"Mn": 0.011}}}, "ground_state": {"method": "r²SCAN", "program": "dft", "energy_above_hull_meV_per_atom": 0, "magnetic_order": "antiferromagnetic"}, "notes_on_the_results": {"notes": ["In the calculated order, spins are parallel out to 3.44 Å, and opposed in all of the Mn–Mn pairs at 4.41 Å and in all at 5.59 Å. The real crystal's pattern can be another.", "Spin–orbit coupling is added to the collinear state by second variation. In r²SCAN the spin moments within atomic spheres are Mn ±2.57 μB.", "The easiest direction is a. Spins along [0 0.04 1] cost 0.0353 meV per magnetic atom more, and along [0 1 −0.01], the hardest, 0.1580. The barrier between the first two is K = 0.062 MJ/m³, to within about 0.002 from the k-points and how they are summed. The order has less symmetry than the crystal, and this is for the domain whose spins are reversed by the shortest step along [1 1 −1] and kept by that along [111].", "In meV per magnetic atom, the energy along [0 0.04 1] less that along a is made of +0.0164 from spin–orbit coupling in second variation with smearing, +0.0005 from removing the smearing and +0.0184 from the dipolar fields between the atoms (without a sample's shape). Half the change in each element's spin–orbit energy is Sc −0.0166, Mn +0.0324, C +0.0007. That splits what two elements cause together equally between them, and would add up to the first part if second order were exact.", "Orbital moments are means over a site's atoms, projected on orthogonalised (Löwdin) atomic orbitals, in second variation, and positive where parallel to the atom's spin.", "The dipolar part is summed over the spin density of the run without spin–orbit coupling. It leaves out each atom's field on itself, taking an atom to be all the points that lie nearest to it. With touching spheres as the atoms, it would be +0.0216 meV per magnetic atom, in place of +0.0184.", "In its projected form, r²SCAN sees the spin density only along the direction that is being tested, so a tilt of the spins away from that direction has no exchange field.", "The finest k-mesh has 1,800 points. The directions' energies are summed on it by tetrahedra, which have no smearing but converge more slowly with the k-mesh. The density, the spin and orbital moments and the elements' shares have a Gaussian smearing of 0.1 eV. The PAW data and the cutoff, of 528 eV, are the defaults of the DFT code."]}, "run_times": {"this_property": ["r²SCAN single point (16 atoms, 225 k-points, spin-polarised): 66 s on 4 vCPUs (Intel Xeon).", "NumPy and SciPy, dipolar sum over the spin density: 11 s on 4 vCPUs (Intel Xeon).", "r²SCAN single point with force-theorem magnetic anisotropy, continued from the converged state (16 atoms, 225 k-points, 1,800-point k-mesh for the non-self-consistent bands, spin-polarised): 15 min on 4 vCPUs (Intel Xeon).", "Together these used 66 vCPU-minutes."]}}